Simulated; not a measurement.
{"formula": "Tl3Re2NBr10", "space_group": "I4/mmm", "property": "effective masses", "method": {"name": "r²SCAN+rVV10 without spin–orbit coupling or phonons, as the bare bands' conductivity masses, averaged over each edge's carriers at 300 K", "program": "The DFT code and BoltzTraP2 26.3.1"}, "notes": ["A carrier's mass is the harmonic mean over directions.", "The distance to the next band is the least at one k-point, among the states within 0.1 eV of the edge.", "The masses are averaged over magnetic domains.", "Spin–orbit coupling on its heavy atoms can change the masses markedly.", "The moments are held in their order, which a real crystal may have lost at 300 K. Another order, even of nearly the same energy, can halve or double a heavy mass.", "The remaining notes are on the crystal's structure and ground state.", "Without a U, the gap in r²SCAN+rVV10 of a compound with moments on an open d shell can be several times too narrow.", "With spin–orbit coupling a gap in r²SCAN+rVV10 is usually too narrow, so it needn't be nearer the real one than the gap without.", "The magnetic orders were compared without spin–orbit coupling, which is strong on Re, and can change which is lowest.", "r²SCAN+rVV10 can choose the wrong magnetic order, or give one to a crystal that really has none."], "caution": "Some of these results are doubtful; see the notes after them.", "values": {"electron_mass_mₑ": 3.7, "electron_masses_by_direction_mₑ": {"in the ab plane": 5.6, "along c": 2.2}, "electron_density_of_states_mass_mₑ": 4.6, "effective_density_of_conduction_states_at_300_K_per_cm3": 2.5e+20, "distance_to_the_next_conduction_band_of_its_spin_eV": 0.0, "hole_mass_mₑ": 5.1, "hole_masses_by_direction_mₑ": {"in the ab plane": 5.4, "along c": 4.6}, "hole_density_of_states_mass_mₑ": 5.2, "effective_density_of_valence_states_at_300_K_per_cm3": 3e+20, "distance_to_the_next_valence_band_of_its_spin_eV": 0.0}, "structure": {"cell": {"a": 7.311, "c": 17.854}, "sites": [["Tl", "2a", 0, 0, 0], ["Tl", "4d", 0, 0.5, 0.25], ["Re", "4e", 0, 0, 0.3994], ["N", "2b", 0, 0, 0.5], ["Br", "4e", 0, 0, 0.2523], ["Br", "16m", 0.2413, 0.2413, 0.3892]], "relaxed_in": "r²SCAN+rVV10", "starting_structure": "a calculated one, made by putting other elements into a structure from the Materials Project or the Crystallography Open Database and relaxing it with the learned potential PET-OMat"}, "ground_state": {"method": "r²SCAN+rVV10", "program": "dft", "energy_above_hull_meV_per_atom": 10, "magnetic_order": "antiferromagnetic"}, "notes_on_the_results": {"notes": ["HSE06 puts a band edge in another valley, so the masses may differ from these.", "The gap of these bands, 0.97 eV, is well under HSE06's, 1.75, so their edges may be other states than the real ones, or have other shapes.", "The magnetic cell is twice as large as the crystal's primitive cell. That folds the bands, so the next band can be the same one, brought from another wavevector.", "The remaining notes are on the crystal's structure and ground state.", "The ground state's band edges weren't searched for again with spin–orbit coupling, so its gap with that may be too wide."], "on_the_method": {"known_error": "We have no test on magnets or on bands as narrow as its electrons' and holes', whose masses depend strongly on the functional, and whose real carriers often hop as small polarons."}}, "run_times": {"this_property": ["r²SCAN+rVV10 single point with band energies, 7 runs (32 atoms, 64 k-points, spin-polarised): from 64 s (bands at 18 k-points) to 7.8 min (bands at 160 k-points) on 16 vCPUs (Intel Xeon), summing to 30 min.", "BoltzTraP2, band interpolation and Boltzmann transport (32 atoms, 18 bands, 353 irreducible k-points): 3 s on 4 vCPUs (Intel Xeon).", "Together these used 8.0 vCPU-hours."]}}